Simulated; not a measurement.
{"formula": "CsYHgSe3", "space_group": "Cmcm", "property": "the gap in a hybrid made for molecules, with unscreened exchange at long range", "method": {"name": "a long-range corrected hybrid, starting from the crystal as relaxed in r²SCAN+rVV10", "program": "dft", "settings": {"hybrid": "LC-wPBE"}, "run_in": "LC-ωPBE", "as_run": ["The DFT code calculated the crystal as relaxed in r²SCAN+rVV10, with no atom moved, in LC-ωPBE, which has no exact exchange at short range and 100% at long range, on PBE."], "in_general": "CAM-B3LYP (Yanai et al., 2004) and LC-ωPBE (Vydrov and Scuseria, 2006) lack a crystal's screening. Spin–orbit coupling and zero-point motion are left out. Allowing for those, in our tests CAM-B3LYP's gaps were 1 to 3 eV too wide in semiconductors and main-group oxides, and LC-ωPBE's 4 to 5, reaching 5 and 7 with partly filled d shells. CAM-B3LYP was within about 1 eV in alkali halides and alkaline-earth fluorides. The DFT code gives the levels and the moments. Our own scripts find the band edges, taking levels between the k-mesh's points from a like hybrid of shorter range."}, "notes": ["The DFT code calculated the crystal as relaxed in r²SCAN+rVV10, with no atom moved, in LC-ωPBE, which has no exact exchange at short range and 100% at long range, on PBE."], "structure": {"cell": {"a": 4.237, "b": 15.836, "c": 11.044}, "sites": [["Cs", "4c", 0, 0.2563, 0.25], ["Y", "4a", 0, 0, 0], ["Hg", "4c", 0, 0.549, 0.25], ["Se", "4c", 0, 0.9401, 0.25], ["Se", "8f", 0, 0.3777, 0.5401]], "relaxed_in": "r²SCAN+rVV10", "starting_structure": "a measured one from the Crystallography Open Database"}, "values": {"band_gap_by_LC-ωPBE_in_eV": 6.89}, "notes_on_the_results": {"notes": ["Band gap (LC-ωPBE): 6.89 eV, direct, at Γ. r²SCAN+rVV10's own gap is 1.84 eV, and direct."]}, "run_times": {"this_calculation": ["LC-ωPBE single point (12 atoms, 24 k-points): 3.0 min on 16 vCPUs (Intel Xeon).", "The DFT code, double-range-separated hybrid single point with band energies (12 atoms, 24 k-points, bands at 2 k-points): 72 s on 16 vCPUs (AMD EPYC).", "Together these used 67 vCPU-minutes."]}}